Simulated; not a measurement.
{"formula": "AuBrF6", "space_group": "P2_1", "property": "refractive index and optical absorption", "method": {"name": "r²SCAN+rVV10 by independent particles, moved to HSE06's gap, without excitons, local fields, phonons or spin–orbit coupling", "program": "dft", "known_error": "In our tests on 54 crystals with direct gaps over 1.2 eV, it missed the refractive index measured below the gap by 3% on average, while Abbe numbers were about a quarter too high, and absorption near the edge was often only half the measured."}, "notes": ["Local fields would lower the index and the absorption most for light polarised perpendicular to its chains. If p, d or f levels of Au form a band edge, spin–orbit coupling mixes them, which can brighten a weak or forbidden transition, though not one that parity forbids.", "If this gap lies between the filled and the empty d levels of Au, excitations within that shell can absorb light far below it.", "The onsets share the error of HSE06's gap. In our one test on a compound with trivalent Cu, Ag or Au, the mixed-valent AgO, HSE06's gap was a few tenths of an eV narrower than the measured one, though it often overstates other metals' gaps between d levels.", "Coordinates of k are in the reciprocal axes of the conventional cell.", "The remaining notes are on the crystal's structure and ground state.", "In our tests on compounds of Rh, Ir, Pd, Pt or Au with oxygen or a halogen, the gap in r²SCAN+rVV10 was typically 30 to 50% narrower than HSE06's, which may itself be too wide."], "values": {"refractive_index_at_long_wavelengths": 1.75, "electronic_permittivity": 3.06, "refractive_index_at_589_nm": 1.79, "refractive_index_at_589_nm_by_polarisation": {"at 35° from a": 1.6, "at 44° from c": 1.8, "along b": 1.94}, "birefringence_at_long_wavelengths": 0.314, "birefringence_at_589_nm": 0.342, "abbe_number": 27, "onset_of_direct_absorption_at_1_per_μm_eV": 4.05, "onset_above_band_gap_eV": 0.12, "onset_of_direct_absorption_at_10_per_μm_eV": 5.18, "direct_absorption_at_589_nm_per_μm": 0, "efficiency_of_an_ideal_solar_cell_0.5_μm_thick_by_direct_absorption_percent": 0.0}, "structure": {"cell": {"a": 5.158, "b": 5.658, "c": 8.436, "beta": 99.61}, "sites": [["Au", "2a", 0.2521, 0, 0.4056], ["Br", "2a", 0.0317, 0.9854, 0.8312], ["F", "2a", 0.1743, 0.8181, 0.2033], ["F", "2a", 0.1994, 0.7143, 0.871], ["F", "2a", 0.2069, 0.7257, 0.5302], ["F", "2a", 0.3013, 0.2798, 0.2745], ["F", "2a", 0.3076, 0.1446, 0.9267], ["F", "2a", 0.3293, 0.1866, 0.596]], "relaxed_in": "r²SCAN+rVV10", "starting_structure": "a calculated one from the Materials Project"}, "ground_state": {"method": "r²SCAN+rVV10", "program": "dft", "energy_above_hull_meV_per_atom": 0, "magnetic_order": "none"}, "notes_on_the_results": {"notes": ["Every transition is moved up by 1.51 eV, which makes the least direct gap 3.93 eV, as in HSE06. That is also its band gap, to within 0.02 eV.", "The transition across r²SCAN+rVV10's least direct gap, at the zone-boundary point k = (0, 0, 0.5), is weak: its Kane energy 2|p|²/m is 0.01 eV, as a mean over polarisations. No transition at that point up to 3.0 eV higher has a mean Kane energy of 1 eV.", "The polarisations' onsets lie close together: their spread, from where one reaches 1 per μm to where all do, is 0.07 eV.", "Up to 11 eV, the mean ε₂, smoothed, has peaks of 1.2 at 5.3 eV, 1.5 at 5.9 eV, 7.7 at 7.7 eV and 1.7 at 9.5 eV.", "In hindsight, the test on AgO probably shows no error of HSE06's."]}, "run_times": {"this_property": ["HSE06 single point with band energies (16 atoms, 40 k-points, bands at 5 k-points): 44 s on 16 vCPUs (AMD EPYC).", "r²SCAN+rVV10 single point with independent-particle optics, 2 runs (16 atoms, 72 k-points): 59 s (1 k-point for the optics, 24 empty bands) and 14 min (51 empty bands) on 4 vCPUs (AMD EPYC).", "Together these used 71 vCPU-minutes."]}}